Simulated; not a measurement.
{"formula": "Cu2Zn0.5Mn0.5SiS4", "space_group": "Pmn2_1", "property": "random alloy", "of": {"alloy": "Cu2Zn1-xMnxSiS4", "x": 0.5}, "method": {"name": "r²SCAN on a special quasirandom cell of 128 atoms, at 0 K and without the entropy of mixing; the gap is HSE06's without spin–orbit coupling, from that cell's highest filled level to its lowest empty one", "program": "The DFT code, and icet 4.0 for the arrangement", "known_error": "In our tests on 44 magnetic insulators of 3d metals, HSE06 missed the measured gap, mostly an edge of absorption, by 0.7 eV on average, and was usually too wide."}, "notes": ["The gap is that of one small arrangement, whose outermost levels may lie on a few atoms, so it can differ in a larger cell.", "In our tests two codes' mixing energies differed by up to 1.3 meV per atom, which here would be 0.04 eV in the interaction parameter.", "Without a U, r²SCAN's gap in a compound with moments on an open d shell can be several times too narrow, or missing.", "r²SCAN can choose the wrong magnetic order for an end member, or give one to a crystal that really has none.", "The distances are means over each shared site's 4 nearest atoms."], "structure": {"cell": {"a": 7.399, "b": 6.395, "c": 6.137}, "sites": [["Cu", "4b", 0.2482, 0.1742, 0], [{"Zn": 0.5, "Mn": 0.5}, "2a", 0, 0.346, 0.4908], ["Si", "2a", 0, 0.6732, 0.9902], ["S", "2a", 0, 0.3562, 0.8785], ["S", "2a", 0, 0.6852, 0.3397], ["S", "4b", 0.2341, 0.8354, 0.8704]], "relaxed_in": "r²SCAN", "starting_structure": "one between the relaxed Cu2ZnSiS4 and Cu2MnSiS4, both begun in the structure of Cu2ZnSiS4, which is a measured one from the Crystallography Open Database"}, "values": {"band_gap_eV": 2.73, "mixing_energy_meV_per_atom": 0.6, "interaction_parameter_eV_per_shared_site": 0.018, "formation_energy_eV_per_atom": -0.695, "net_spin_moment_μB_per_atom": 0.0, "mean_sizes_of_spin_moments_in_atomic_spheres_μB": {"Mn": 4.16}, "density_g_per_cm3": 3.93, "volume_Å3_per_atom": 18.15, "volume_above_vegards_law_percent": 0.0, "mean_nearest_neighbour_distances_Å": {"Zn–S": 2.36, "Mn–S": 2.41}}, "ground_state": {"method": "r²SCAN", "program": "dft", "energy_above_hull_meV_per_atom": 1}, "notes_on_the_results": {"notes": ["The cell's spins were started in the antiferromagnetic order that was found for Cu2MnSiS4. No other start was tried, so a lower state may exist, and a real alloy's spins may be disordered. The mixing energy is taken from each end member's own lowest state, which for Cu2ZnSiS4 has no moments.", "The structure is the supercell's average, in Cu2ZnSiS4's symmetry, and the atoms lie up to 0.07 Å from its sites. A learned potential took the relaxation's first steps, and DFT finished it.", "The formation energy is relative to fcc Cu, antiferromagnetic δ-Mn (lower in r²SCAN than its usual form), hcp Zn, diamond Si and orthorhombic S₈."]}, "run_times": {"this_property": ["r²SCAN single point, 2 runs (16 atoms): 17 s (150 k-points) and 30 s (36 k-points, spin-polarised) on 4 vCPUs (AMD EPYC).", "r²SCAN relaxation (16 atoms, 36 k-points, 4 steps): 11 s on 4 vCPUs (AMD EPYC).", "r²SCAN single point with band energies (16 atoms, 36 k-points, bands at 72 k-points): 8 s on 16 vCPUs (AMD EPYC).", "r²SCAN single point with band energies (16 atoms, 36 k-points, bands at 4 k-points): 16 s on 4 vCPUs (AMD EPYC).", "The learned potential PET-OMat, first guess at the structure, which DFT may not use (16 atoms): 8 s on 4 vCPUs (Intel Xeon).", "r²SCAN single point, 11 runs (spin-polarised): from 14 s (16 atoms, 24 k-points, light settings) to 46 s (32 atoms, 12 k-points, light settings) on 4 vCPUs (Intel Xeon), summing to 5.2 min.", "r²SCAN single point, 6 runs (spin-polarised): from 20 s (32 atoms, 16 k-points, light settings) to 9.6 min (128 atoms, 18 k-points) on 16 vCPUs (Intel Xeon), summing to 12 min.", "r²SCAN relaxation, 2 runs (spin-polarised, 5 steps): 13 s (16 atoms, 36 k-points) and 4.0 min (128 atoms, 6 k-points) on 16 vCPUs (Intel Xeon).", "r²SCAN single point with band energies, 5 runs (spin-polarised): from 1.7 min (32 atoms, 80 k-points, bands at 20 k-points) to 23 min (128 atoms, 18 k-points, bands at 35 k-points) on 16 vCPUs (Intel Xeon), summing to 61 min.", "The learned potential PET-OMat, relaxations of the shaken end members, with the choice of their supercell (128 atoms): 40 s on 4 vCPUs (AMD EPYC).", "icet and the learned potential PET-OMat, search for a special quasirandom structure, and its relaxation to start DFT from (128 atoms): 38 s on 4 vCPUs (AMD EPYC).", "HSE06 single point with band energies (128 atoms, 4 k-points, bands at 1 k-point, spin-polarised): 4.1 min on 32 vCPUs (AMD EPYC).", "Together these used 23 vCPU-hours.", "Its runs, timed or not, include those on its pure end members."]}}